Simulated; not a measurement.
{"formula": "Ho2OsB6", "space_group": "Pbam", "property": "optical response and colour of a metal", "method": {"name": "r²SCAN", "program": "our DFT code", "known_error": "In our tests on 21 metals, its reflectance near 633 nm missed the measured one by 4 percentage points in the median, but by 19 to 28 in copper, TiN and AuAl₂, and in an earlier test by 38 in VN."}, "notes": ["The spectrum is that of independent particles, without local fields or spin–orbit coupling. The free electrons' damping isn't calculated, but taken as 0.1 eV. The transitions between bands are smeared by 0.1 eV, and their lifetimes, which would smooth peaks and dips, are left out.", "A reflectance is a flat surface's at normal incidence, and the colour is that of its mirror reflection in daylight. They and ε are means over polarisations. The film is free-standing and has that mean ε, and the sunlight is AM1.5G. The sphere is far smaller than the wavelength, and a value for a range is a mean over photon energy.", "The 4f electrons of Ho are held in the core, so every transition from or to them is missing.", "The lowest plasmon is taken as the first energy at which ε₁ rises through zero with an ε₂ under 2, or under 5 if that zero is sharp. The strongest peak of energy loss can lie far higher. Over 8 eV ε₁ often grazes zero, so the plasmon can be many eV wide, and another zero could have counted. Its energy hasn't been tested against measurement.", "The remaining notes are on the crystal's structure and ground state.", "Ho is calculated as trivalent, with its 4f electrons held in the core, so their moment and levels are left out. Its PAW file is pslibrary's, regenerated with an added f projector that was set by agreement with VASP.", "The ground state's values with spin–orbit coupling are our DFT code's without it, plus the changes that VASP finds in r²SCAN, since our DFT code can't add it with our PAW files that hold 4f electrons in the core."], "structure": {"cell": {"a": 9.107, "b": 11.473, "c": 3.638}, "sites": [["Ho", "4g", 0.056, 0.1265, 0], ["Ho", "4g", 0.1783, 0.4139, 0], ["Os", "4g", 0.1373, 0.6786, 0], ["B", "4h", 0.017, 0.2869, 0.5], ["B", "4h", 0.0535, 0.5671, 0.5], ["B", "4h", 0.1103, 0.9694, 0.5], ["B", "4h", 0.1318, 0.8144, 0.5], ["B", "4h", 0.2094, 0.2331, 0.5], ["B", "4h", 0.2474, 0.5799, 0.5]], "relaxed_in": "r²SCAN", "starting_structure": "a calculated one from the Materials Project"}, "values": {"unscreened_plasma_energy_of_free_electrons_eV": 1.71, "least_unscreened_plasma_energy_over_polarisations_eV": 1.26, "polarisation_of_plasmon_and_onset": "along a", "lowest_plasmon_eV": 20.5, "interband_onset_eV": null, "reflectance_percent": {"450 nm": 44, "550 nm": 44, "633 nm": 44, "650 nm": 44}, "permittivity_at_633_nm": {"ε1": 14, "ε2": 14}, "interband_ε2": {"0.5 eV": 16, "0.75 eV": 11, "1 eV": 10, "1.25 eV": 11, "1.5 eV": 13, "2 eV": 14, "3 eV": 15, "5 eV": 9.9}, "colour_CIELAB": {"L*": 73, "a*": 0, "b*": 0, "C*": 0}, "sunlight_absorbed_by_an_opaque_piece_percent": 56, "daylight_through_a_10_nm_film_percent": 27, "width_of_hyperbolic_range_eV": 0.0, "absorption_of_a_small_sphere_in_water_um2_per_um3": {"400 to 700 nm": 9.4, "700 to 1350 nm": 3.2}, "mean_interband_ε2_from_800_to_2500_nm": 11}, "ground_state": {"method": "r²SCAN", "program": "our DFT code", "energy_above_hull_meV_per_atom": 0, "magnetic_order_without_4f_moments": "none"}, "notes_on_the_results": {"notes": ["The free electrons' plasma energy is 1.71 eV (1.9 along a, 1.9 along b and 1.3 along c). The plasmon is given for light polarised along a, where the crystal conducts best. That polarisation's ε₁ first rises through zero at 0.54 eV, but with an ε₂ of 25 that is too damped to count as a plasmon. The lowest zero that is sharp, or has little loss, is the plasmon at 20.50 eV.", "Up to 8 eV, the mean ε₂ of the transitions between bands has a local peak of 16 at 2.5 eV. For light polarised along a, the ε₂ of the transitions between bands is already over 1 at 0.3 eV, the lowest energy that is looked at, so no onset is given. A clear window, in which it stays under 1 just above the plasmon, is looked for only where the plasmon lies under 5 eV.", "At 633 nm, depending on the polarisation, it reflects 43% along a, 46% along b and 43% along c, a contrast of 3 points.", "The absorption of a small sphere of it in water has no strong, clear peak between 0.5 and 5 eV, but rises to 36 μm² per μm³ by 5 eV. The sphere's plasmon needs ε₁ near −3.5 and a small ε₂.", "From 7.14 eV to 8 eV, the highest that is looked at, ε₁ is negative for one polarisation and positive for another, and that is the widest of several such stretches. But to count as hyperbolic it has to be larger in size than ε₂ in both, and no such range is 0.05 eV wide. Within that stretch it comes nearest at 7.68 eV, where ε is 1.8 + 7.8i along a, 2.0 + 8.0i along b and −0.75 + 7.9i along c."]}, "run_times": {"this_property": ["Our DFT code, r²SCAN single point with independent-particle optics (36 atoms, 162 k-points, 300 bands, k·p interpolation between the k-points): 2.2 min on 16 vCPUs (AMD EPYC)."]}}